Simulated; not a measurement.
{"formula": "Ca2GaAl2", "space_group": "C2/m", "property": "relaxed structure and formation energy", "method": {"name": "r²SCAN", "program": "dft", "known_error": "On alloys and other crystals with few anions or none in our tests, it missed measured formation enthalpies by 0.05 eV per atom and volumes by 1.5% on average. Its competing phases and elements may have used any of our builds. Put on one zero, their energies agreed within 0.13 meV per atom in nine of ten, but about one magnetic run in fifty ended in another state."}, "notes": ["A learned potential took the relaxation's first steps, and DFT finished it. No distortion of lower symmetry was looked for, except any that an order of spins or orbitals brings, so the crystal may be unstable against one.", "The hull is built from a list of measured and predicted phases of these elements, in the same method. Most of those were relaxed by a learned potential and then loosely by DFT, which in a few left the potential's cell as it was.", "The states at the Fermi level are averaged over about 0.1 eV.", "A label such as Ca1 counts that element's sites, in the structure's order.", "The formation energy is relative to fcc Ca, α-Ga and fcc Al.", "Our list of phases has no other structure of this formula, so none was compared."], "structure": {"cell": {"a": 10.948, "b": 4.458, "c": 11.125, "beta": 117.29}, "sites": [["Ca", "4i", 0.0071, 0, 0.3302], ["Ca", "4i", 0.1912, 0, 0.1104], ["Ga", "4i", 0.282, 0, 0.6583], ["Al", "4i", 0.3529, 0, 0.4483], ["Al", "4i", 0.4853, 0, 0.1134]], "relaxed_in": "r²SCAN", "before_relaxation": {"source": "a calculated one from the Alexandria database", "space_group": "C2/m", "cell": {"a": 10.986, "b": 4.518, "c": 11.064, "beta": 117.46}, "sites": [["Ca", "4i", 0.0087, 0, 0.3308], ["Ca", "4i", 0.1905, 0, 0.108], ["Ga", "4i", 0.2797, 0, 0.6562], ["Al", "4i", 0.3559, 0, 0.4463], ["Al", "4i", 0.4851, 0, 0.1141]]}}, "values": {"formation_energy_eV_per_atom": -0.386, "energy_above_hull_meV_per_atom": 47, "cohesive_energy_eV_per_atom": 3.22, "band_gap_eV": 0.0, "states_at_fermi_level_per_eV_per_atom": 0.36, "unenhanced_sommerfeld_coefficient_mJ_per_K2_per_mol_of_atoms": 0.86, "density_g_per_cm3": 2.81, "volume_Å3_per_atom": 24.12, "magnetic_order": "none", "dimensions_of_bonding": 3, "is_polar": false, "nearest_neighbours_Å": {"Ga–Al": 2.64, "Ca–Al": 3.15}, "neighbours": {"Ca1": "7 Al at 3.15 to 3.40 Å, 4 Ga (2 at 3.17, 1 at 3.23 and 1 at 3.51 Å) and 4 Ca (1 at 3.82, 1 at 3.85 and 2 at 3.89 Å)", "Ca2": "6 Al at 3.18 to 3.34 Å, 2 Ga at 3.31 Å and 6 Ca at 3.76 to 3.94 Å", "Ga": "4 Al (2 at 2.64, 1 at 2.65 and 1 at 2.78 Å) and 6 Ca at 3.17 to 3.51 Å", "Al1": "3 Ga (2 at 2.64 and 1 at 2.78 Å), 1 Al at 2.88 Å and 6 Ca at 3.15 to 3.40 Å", "Al2": "1 Ga at 2.65 Å, 1 Al at 2.69 Å (Ga–Al–Al 115°) and 7 Ca at 3.18 to 3.24 Å"}, "shortest_distances_of_other_pairs_Å": {"Ga–Ga": 3.95}, "lowest_mixture_of_other_formulas": [{"formula": "CaAl2", "space_group": "Fd-3m", "share_of_atoms": 0.54, "formation_energy_eV_per_atom": -0.363, "structure_is_from": "the Materials Project"}, {"formula": "Ca8Ga7", "space_group": "P2_13", "share_of_atoms": 0.3, "formation_energy_eV_per_atom": -0.519, "structure_is_by_analogy": true}, {"formula": "Ca3Ga3Al2", "space_group": "Cmcm", "share_of_atoms": 0.16, "formation_energy_eV_per_atom": -0.508, "structure_is_from": "Alexandria"}], "energy_above_that_mixture_meV_per_atom": 47}, "notes_on_the_results": {"notes": ["No moments survive from a start with parallel spins."]}, "run_times": {"relaxation_and_ground_state": ["The learned potential PET-MAD, first guess at the structure, which DFT may not use (10 atoms): 12 s on 4 vCPUs (AMD EPYC).", "r²SCAN single point, 2 runs (10 atoms): 14 s (128 k-points, light settings) and 16 s (40 k-points, spin-polarised) on 4 vCPUs (AMD EPYC).", "r²SCAN single point, 2 runs (10 atoms): 4 s (128 k-points, spin-polarised, light settings) and 13 s (450 k-points) on 16 vCPUs (AMD EPYC).", "r²SCAN relaxation (10 atoms, 196 k-points, 5 steps): 8 s on 16 vCPUs (AMD EPYC).", "r²SCAN single point with band energies (10 atoms, 240 k-points, bands at 278 k-points): 17 s on 16 vCPUs (AMD EPYC).", "Together these used 14 vCPU-minutes."]}}